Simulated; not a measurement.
{"formula": "Ge2WF8", "space_group": "P-1", "property": "altermagnetism and spin splitting", "method": {"name": "r²SCAN+U+rVV10 (U = 3 eV on W)", "program": "dft", "known_error": "Its classing of a given order agreed with a second analysis for all 137 antiferromagnets in our tests, so it is as sure as the calculated order and structure."}, "notes": ["These values belong to the calculated collinear order, which may well not be the real one, and another order would have others.", "The values leave out spin–orbit coupling.", "The remaining notes are on the crystal's structure and ground state.", "The magnetic orders were compared without spin–orbit coupling, which is strong on W, and can change which is lowest.", "r²SCAN+U+rVV10 can choose the wrong magnetic order, or give one to a crystal that really has none.", "With a U, an order of the d orbitals can distort a crystal far more than it really does."], "caution": "The crystal's structure or ground state is in some doubt; see the notes after the results.", "structure": {"cell": {"a": 4.687, "b": 5.586, "c": 7.011, "alpha": 107.67, "beta": 103.78, "gamma": 100.91}, "sites": [["Ge", "2i", 0.1662, 0.6741, 0.3876], ["W", "1a", 0, 0, 0], ["F", "2i", 0.0533, 0.634, 0.8652], ["F", "2i", 0.1185, 0.1458, 0.7975], ["F", "2i", 0.1784, 0.3698, 0.522], ["F", "2i", 0.413, 0.1309, 0.1877]], "relaxed_in": "r²SCAN+U+rVV10 (U = 3 eV on W)", "starting_structure": "a calculated one from the Alexandria database"}, "values": {"is_altermagnet": false, "largest_spin_moment_within_a_sphere_μB": 0.89}, "ground_state": {"method": "r²SCAN+U+rVV10", "program": "dft", "energy_above_hull_meV_per_atom": 37, "magnetic_order": "antiferromagnetic", "kind_of_order_is_decided_in_this_method": false}, "notes_on_the_results": {"notes": ["In the calculated order, spins are opposed in all of the W–W pairs at 4.69 Å and in all at 5.59 Å. The real crystal's pattern can be another.", "It isn't an altermagnet, since a translation takes one spin's atoms to the other's, which makes the two spins' bands the same at every k-point. None of the orders that were searched is one.", "The remaining notes are on the crystal's structure and ground state.", "The crystal's relaxation began in space group C2/m with 11 atoms in the primitive cell, and didn't keep that symmetry.", "The magnetic order is undecided, since the lowest states are too close to rank with confidence.", "The gap depends on the order: in r²SCAN+U+rVV10 and on the same k-points, another state, with a net moment of 2.0 μB per formula unit, has a gap that is 0.14 eV narrower.", "The gap in r²SCAN+U+rVV10 may be too narrow, but a U on Mo or W can also open a gap in a crystal that is really a metal."]}}